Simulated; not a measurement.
{"formula": "Sr2Ca", "space_group": "P-3m1", "property": "magnetic ground state among collinear orders", "method": {"name": "r²SCAN", "program": "dft", "known_error": "On metals with no moment on V to Ni or in an f shell in our tests, it told rightly whether a magnet has a net moment or is an antiferromagnet in 4 of 7, gave moments to 7 of 18 that have no magnetic order, and made weak magnets' moments several times too large. Its competing phases and elements may have used any of our builds. Put on one zero, their energies agreed within 0.13 meV per atom in nine of ten, but about one magnetic run in fifty ended in another state."}, "notes": ["The moments are spins alone, and a site's is that within a sphere whose radius is about 0.4 of its atom's shortest bond.", "The polarisation is averaged over about 0.1 eV."], "caution": "Some of these results are doubtful; see the notes after them.", "values": {"magnetic_order": "ferrimagnetic", "kind_of_order_is_decided_in_this_method": false, "net_moment_μB_per_formula_unit": 0.03, "magnetisation_T": 0.002, "site_moments_μB": {"Sr": [0.0, -0.01], "Ca": -0.01}, "spin_polarisation_at_fermi_level_percent": 9, "list_of_orders": [{"order": "spins opposed in all of the Sr–Sr pairs at 7.12 Å", "energy_meV_per_magnetic_atom": -1.7}, {"order": "parallel spins", "energy_meV_per_magnetic_atom": 0}, {"order": "an opposed order", "energy_meV_per_magnetic_atom": 2.0}]}, "structure": {"cell": {"a": 4.205, "c": 10.256}, "sites": [["Sr", "2d", "1/3", "2/3", 0.3254], ["Ca", "1a", 0, 0, 0]], "relaxed_in": "r²SCAN", "starting_structure": "a calculated one from the Alexandria database"}, "ground_state": {"method": "r²SCAN", "program": "dft", "energy_above_hull_meV_per_atom": null}, "notes_on_the_results": {"notes": ["Another order lies about as low in the rougher runs, and the net moment is small, so the kind of order isn't decided.", "By their coarse meshes of k-points, the list's energies can be several meV off.", "One spin's valence bands overlap the other's conduction bands, or nearly do, so the crystal isn't a half-metal. For that and for its polarisation, the Fermi level is found with no smearing, since smearing would put it beyond both of those edges.", "Each spin is spread over several atoms or lies between them. The spin density's absolute value adds up to 1.63 μB per formula unit, and the moments within atomic spheres, without their signs, to 0.03. The state that counts as parallel spins has a net moment of 0.37 μB per formula unit, though part of that state's own spin density is opposed, so that its absolute value adds up to 1.22. DFT often gives a metal weak moments that the real one lacks, so this one's may not be real.", "This is the lowest state found from 13 collinear starts. The list's distances and energies, per magnetic atom, are from rougher runs with fewer k-points, on the structure relaxed from parallel spins. With the two compared states relaxed and with the full k-points, this state lies 37 meV per magnetic atom below parallel spins. Most of the moment lies outside the spheres of the atoms that count as magnetic, so these energies aren't couplings between those atoms' spins. The list leaves out the starts that lost their opposed spins, or that were compared only on other k-points. The order that is lowest in the list has no final run with opposed spins to set against this one, so the pattern of the opposed spins is in doubt. The atoms that count as magnetic here are half of the Sr and all of the Ca."]}}